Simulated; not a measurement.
{"formula": "GdPdSb", "space_group": "P6_3mc", "property": "magnetic moments under pressure", "method": {"name": "r²SCAN, from cells of slightly less and more volume with the shape and atoms relaxed, at 0 K", "program": "dft", "known_error": "In our tests of r²SCAN on three strongly magnetic metals, the net moment's fall with pressure was within 12% of the measured one in two of them, but three times too small in YFe₂, and in 29 crystals whose d ln m/d ln V was 1 or more, another meta-GGA found no magnetic order in half, and typically differed by a factor of two in the rest."}, "notes": ["The values leave out spin–orbit coupling.", "The remaining notes are on the crystal's structure and ground state.", "A real form can lie above another if it is made at high pressure or temperature. DFT can also misrank two forms, as r²SCAN puts rutile above anatase, and hcp Co above bcc.", "r²SCAN can choose the wrong magnetic order in a metal."], "caution": "The crystal's structure or ground state is in some doubt; see the notes after the results.", "values": {"log_moment_slope_with_log_volume": -0.01, "hydrostatic_bulk_modulus_GPa": 89.5}, "structure": {"cell": {"a": 4.595, "c": 7.511}, "sites": [["Gd", "2a", 0, 0, 0], ["Pd", "2b", "1/3", "2/3", 0.1719], ["Sb", "2b", "1/3", "2/3", 0.7732]], "relaxed_in": "r²SCAN", "starting_structure": "a calculated one from the Materials Project"}, "ground_state": {"method": "r²SCAN", "program": "dft", "energy_above_hull_meV_per_atom": 43, "magnetic_order": "antiferromagnetic", "kind_of_order_is_decided_in_this_method": false}, "notes_on_the_results": {"notes": ["With 2% less and more volume (steps of 0.02 in ln V), and the shape and atoms relaxed, in the same magnetic order, the pressure changes by +1.87 and −1.71 GPa, which is a bulk modulus of 89.5 GPa. Each 1% of volume changes a by 0.24% and c by 0.51%.", "The integral of the spin density's size, which is 2.44 μB per atom, changes by +0.01% when squeezed and by −0.01% when stretched, so d ln m/d ln V is −0.01.", "The remaining notes are on the crystal's structure and ground state.", "The crystal lies 43 meV per atom above another structure of this formula, one built by analogy with a form of YPdSb, in space group F-43m.", "The magnetic order is undecided, since the lowest states are too close to rank with confidence."]}, "run_times": {"this_property": ["r²SCAN relaxation in a fixed cell, 6 runs (12 atoms, 320 k-points, spin-polarised): from 46 s (2 steps) to 83 s (4 steps) on 16 vCPUs (AMD EPYC), summing to 6.5 min."]}}